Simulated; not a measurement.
{"formula": "Mg3InGa4", "space_group": "Pmma", "property": "Bader charges", "method": {"name": "r²SCAN, with Bader's analysis of the density", "program": "our DFT code", "known_error": "In our tests on over 100 crystals, our DFT code's and VASP's mean charges of an element differed by 0.01 e in the median, and by about 0.3 e at most, in perchlorates, where our DFT code's match a calculation with all the electrons."}, "notes": ["A Bader charge is not an oxidation state: in a salt it's usually smaller, and in an alloy it also counts how the atoms share the space.", "Our own script averages the atoms' charges, and gives any maximum of the density on a bond between two like atoms of a non-metal or metalloid to those atoms.", "Electrons between the atoms, as in an electride, count as an atom's unless the density has a maximum there."], "structure": {"cell": {"a": 9.845, "b": 6.156, "c": 5.133}, "sites": [["Mg", "2a", 0, 0, 0], ["Mg", "2e", 0.25, 0, 0.3663], ["Mg", "2f", 0.25, 0.5, 0.3688], ["In", "2b", 0, 0.5, 0], ["Ga", "4h", 0, 0.2375, 0.5], ["Ga", "4k", 0.25, 0.2401, 0.8535]], "relaxed_in": "r²SCAN", "starting_structure": "a calculated one from the Alexandria database"}, "values": {"mean_charges_e": {"Mg": 1.51, "In": -0.23, "Ga": -1.07}, "mean_basin_volumes_Å3": {"Mg": 7.0, "In": 24.9, "Ga": 27.4}}, "ground_state": {"method": "r²SCAN", "program": "our DFT code", "energy_above_hull_meV_per_atom": 103, "magnetic_order": "none"}, "run_times": {"this_property": ["Our DFT code, r²SCAN single point with Bader charges (16 atoms, 288 k-points): 20 s on 16 vCPUs (AMD EPYC)."]}}